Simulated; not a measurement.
{"formula": "AgSbS2", "space_group": "C2/c", "property": "point defect", "of": {"defect": "Ag on Sb's site"}, "method": {"name": "DD-RSH-CAM supercell at one k-point, with the atoms held where r²SCAN left them after a search in PBEsol, and corrected for its size", "program": "VASP 6.6.1, with our DFT code for the band gap and the permittivities, and pydefect 0.10.1 for the correction", "known_error": "This sort of defect wasn't checked systematically, but donors' levels deeper than 0.1 eV were 0.4 eV from measured ones on average, and anion vacancies' 0.2 eV."}, "notes": ["Charges from +2 to −4 were calculated, in a supercell of 80 atoms whose images lie 12.8 Å apart. There, at one mean-value k-point, away from Γ, VASP relaxed 20 defect structures with PBEsol, and then, with r²SCAN, the best at each charge that the defect held. A relaxation stops, often at its first step in the second functional, once it is predicted to gain under 4 meV more in the first or 8 meV in the second, and that gain is counted. One that runs out of steps may have up to 50 meV left. The size correction (after Kumagai and Oba) uses a static permittivity of 11 to 21 by axis.", "VASP then ran DD-RSH-CAM on four of the defect's structures and on the perfect cell, with the atoms held. Those are the states that were stable in r²SCAN or might become so, and the hybrid hasn't tested any other charge. The valence-band top is the perfect cell's highest level, moved by r²SCAN's step from its k-point to the true top, and the gap of 2.3 eV is DD-RSH-CAM's by our DFT code. These values leave out spin–orbit coupling, which narrows the ground state's gap by 0.03 eV. DD-RSH-CAM's share of exact exchange falls from 100% at short range to 12% at long range, which is the inverse of the crystal's electronic permittivity, and is half way between at 0.4 Å.", "Where Ag has a partly filled d or f shell, its levels are less sure, since its structures and spins are r²SCAN's, and a hybrid too can misplace such a shell.", "Only the nearest neighbours are listed, so longer bonds may be left out.", "The remaining notes are on the crystal's structure and ground state.", "r²SCAN puts Cu's and Ag's filled d levels too high, so such a compound's gap is typically 0.6 to 1.1 eV too narrow, and can close."], "caution": "Some of these results are doubtful; see the notes after them.", "structure": {"cell": {"a": 12.796, "b": 4.627, "c": 13.274, "beta": 98.65}, "sites": [["Ag", "4a", 0, 0, 0], ["Ag", "4e", 0, 0.4918, 0.25], ["Sb", "8f", 0.2451, 0.0244, 0.8722], ["S", "8f", 0.1087, 0.3075, 0.4142], ["S", "8f", 0.1439, 0.1522, 0.699]], "relaxed_in": "r²SCAN", "starting_structure": "a measured one from the Crystallography Open Database"}, "values": {"host_band_gap_eV": 2.32, "stable_charges": null, "transition_levels": [{"charges": "+1/0", "above_valence_band_eV": null, "below_conduction_band_eV": null}, {"charges": "0/-2", "above_valence_band_eV": null, "below_conduction_band_eV": null}]}, "ground_state": {"method": "r²SCAN", "program": "our DFT code", "energy_above_hull_meV_per_atom": 0, "magnetic_order": "none"}, "notes_on_the_results": {"notes": ["A carrier is widely spread in the hybrid. In so small a cell its exchange with itself and the size correction then make its level too deep, so that isn't settled.", "As the Fermi level rises through the gap, the defect's charge seems to go from +1 to 0, then −2. (+1/0) isn't settled, and came out 0.37 eV above the valence-band top and 1.95 eV below the conduction-band bottom. (0/−2) isn't settled: at a charge of −1, the search for a trapped hole found only one that has at most a quarter of its orbital on any one atom, and whose depth this method can't give. Such a carrier can still be a small polaron that one atom shares with its neighbours. By r²SCAN or r²SCAN+rVV10, with the self-interaction taken out, most that we examined had over two thirds of their orbital on seven atoms. Whatever that state's energy, the charges 0 and −2 cross 0.78 eV above the valence-band top and 1.54 eV below the conduction-band bottom. The charge of 0 may not be stable at all, since the state at a charge of −1 may lie lower.", "Counting from the valence-band top, the study from r²SCAN's energies, in HSE06's gap of 2.1 eV, has (0/−2) unsettled at 0.58 eV.", "At a charge of −2, it has 3 S at 2.47 to 2.57 Å and 1 Ag at 2.98 Å, where Sb had 3 S at 2.45 to 2.53 Å, and lies 1.1 Å off the site. At a charge of 0, it has 3 S at 2.41 to 2.71 Å and 1 Ag at 2.85 Å, where Sb had 3 S at 2.45 to 2.53 Å (of which 1 S is now 3.40 Å away), and lies 1.5 Å off the site, and one Ag atom has moved 1.2 Å off its site. At a charge of +1, with one unpaired electron and 44% of the atoms' spin on one S and one Ag, it has 3 S at 2.39 to 2.72 Å and 1 Ag at 2.92 Å, where Sb had 3 S at 2.45 to 2.53 Å (of which 1 S is now 3.45 Å away), and lies 1.5 Å off the site, and one Ag atom has moved 1.3 Å off its site.", "At a charge of +1 a carrier has a wide orbital, which in so small a cell gains up to 0.18 eV too much by exchange with itself, so it may be bound that much less.", "The remaining notes are on the crystal's structure and ground state.", "Learned potentials relaxed some other structures of this formula and put them higher, and DFT didn't calculate them, so one may still be lower."]}, "run_times": {"this_property": ["Our DFT code, r²SCAN DFPT permittivity and Born charges with their ground state (16 atoms, 40 k-points, further k-points of its own for the field's response): 42 s on 16 vCPUs (AMD EPYC).", "Our DFT code, RPA@r²SCAN dielectric matrix at one q-point with its ground state (16 atoms, 3 k-points, 1,621 empty bands, 150 eV screening cutoff): 61 s on 16 vCPUs (AMD EPYC).", "Our DFT code, DD-RSH-CAM single point (16 atoms, 30 k-points): 2.2 min on 16 vCPUs (AMD EPYC).", "Our DFT code, DD-RSH-CAM's screened stand-in single point with band energies (16 atoms, 30 k-points, bands at 4 k-points): 3.2 min on 16 vCPUs (AMD EPYC).", "Our DFT code, r²SCAN single point (16 atoms, 30 k-points): 12 s on 4 vCPUs (AMD EPYC).", "Our DFT code, HSE06 single point with band energies (16 atoms, 30 k-points, bands at 4 k-points): 2.3 min on 16 vCPUs (AMD EPYC).", "Our DFT code, r²SCAN single point with band energies (16 atoms, 60 k-points, bands at 4 k-points): 20 s on 4 vCPUs (AMD EPYC).", "Our DFT code, r²SCAN DFPT Γ-point phonons, permittivity and Born charges with their ground state (16 atoms, 40 k-points, further k-points of its own for the field's response): 3.3 min on 16 vCPUs (AMD EPYC).", "pydefect, finite-size charge corrections, 29 runs: 2 to 5 s each on 4 vCPUs, summing to 70 s.", "Its runs, timed or not, include those on the perfect crystal, and the semilocal search for the defect's structures."]}}